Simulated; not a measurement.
{"formula": "Ti3NbSn2N2", "space_group": "P3m1", "property": "plasma frequency and Fermi velocity", "method": {"name": "r²SCAN", "program": "The DFT code and BoltzTraP2 26.3.1", "known_error": "In our tests on 28 metals, its plasma frequencies missed the measured ones by 13% in the median and were mostly too high, most of all in the magnets Fe and FeSn, at 1.7 and 2.6 times the measured."}, "notes": ["BoltzTraP2 interpolated the bands from 550 irreducible k-points. The sums over the Fermi surface are at 300 K, without spin–orbit coupling. The plasma frequency is Drude's, unscreened. All electrons are taken to have one mean free path λ, which isn't calculated. Correlations that make electrons heavier are left out."], "structure": {"cell": {"a": 3.177, "c": 13.493}, "sites": [["Ti", "1a", 0, 0, 0], ["Ti", "1a", 0, 0, 0.3415], ["Ti", "1b", "1/3", "2/3", 0.495], ["Nb", "1b", "1/3", "2/3", 0.8377], ["Sn", "1a", 0, 0, 0.6655], ["Sn", "1b", "1/3", "2/3", 0.171], ["N", "1c", "2/3", "1/3", 0.4181], ["N", "1c", "2/3", "1/3", 0.9284]], "relaxed_in": "r²SCAN", "starting_structure": "a calculated one from the Open Quantum Materials Database"}, "values": {"plasma_frequency_eV": 4.98, "rms_fermi_velocity_1e5_m_per_s": 4.97, "resistivity_times_mean_free_path_1e-16_ohm_m2": 11.2, "lowest_plasma_frequency_eV": 3.14, "highest_plasma_frequency_eV": 5.68, "resistivity_times_mean_free_path_along_best_axis_1e-16_ohm_m2": 8.57, "resistivity_times_mean_free_path_along_worst_axis_1e-16_ohm_m2": 29.7}, "ground_state": {"method": "r²SCAN", "program": "dft", "energy_above_hull_meV_per_atom": 76, "magnetic_order": "none"}, "notes_on_the_results": {"notes": ["The plasma frequency is 5.68 eV in the ab plane and 3.14 along c, with a root mean square of 4.98. On their own k-mesh, these sums have 0.57 states per eV and atom at the Fermi level.", "The resistivity times λ is 8.57 × 10⁻¹⁶ Ω m² in the ab plane and 29.7 along c, with a harmonic mean of 11.2."]}, "run_times": {"this_property": ["r²SCAN single point with band energies, 2 runs (8 atoms, 432 k-points): 22 s (bands at 100 k-points) and 29 s (bands at 181 k-points) on 4 vCPUs (Intel Xeon).", "r²SCAN single point with band energies, 3 runs (8 atoms, 432 k-points): from 8 s (bands at 550 k-points) to 26 s (bands at 320 k-points) on 16 vCPUs, summing to 44 s.", "BoltzTraP2, band interpolation and Boltzmann transport, 3 runs (8 atoms, 6 bands): from 8 s (100 irreducible k-points) to 9 s (550 irreducible k-points) on 4 vCPUs (Intel Xeon), summing to 26 s.", "Together these used 17 vCPU-minutes."]}}